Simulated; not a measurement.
{"formula": "CdIn2Se4", "space_group": "I-42m", "property": "Raman spectrum", "method": {"name": "harmonic modes at Γ, from force constants by displacements in r²SCAN+rVV10, and Born charges and Raman tensors by perturbation theory in r²SCAN, with Placzek's formula for a powder's areas at 532 nm and 300 K, off resonance", "program": "The DFT code, with our own scripts for the modes, their symmetries and their areas", "known_error": "In our tests on 40 insulators, half of 110 measured Raman lines were met within 1.4%, and nine in ten within 7%; the line of largest area was the one that is measured strongest in 8 of 10 crystals (whose spectra we took from memory), and no efficiency was set against a measured one."}, "notes": ["Strongest means of largest area. Widths aren't calculated, and a narrow line may stand taller.", "Only a few kinds of bond are examined in naming a mode's motion, so it may also stretch others.", "Stability away from Γ wasn't calculated.", "The remaining notes are on the crystal's structure and ground state.", "The gap in r²SCAN+rVV10 is typically 20 to 30% too narrow, by our tests."], "caution": "Some of these results are doubtful; see the notes after them.", "values": {"lines_allowed_by_symmetry": 12, "strongest_line_cm-1": 133, "strongest_line_percent_of_area": 49, "strongest_line_efficiency_1e-9_per_cm_per_sr": 4500, "total_efficiency_1e-9_per_cm_per_sr": 9100, "lines": [{"frequency_cm-1": 55, "symmetry": "E", "area_percent_of_strongest": 16, "kinetic_energy_and_motion": "Se 37%, Cd 35%, In 28%"}, {"frequency_cm-1": 65, "symmetry": "B1", "area_percent_of_strongest": "<1", "kinetic_energy_and_motion": "In 69%, Se 31%"}, {"frequency_cm-1": 79, "symmetry": "B2", "area_percent_of_strongest": 8, "kinetic_energy_and_motion": "Cd 60%, Se 36%"}, {"frequency_cm-1": 83, "symmetry": "E", "area_percent_of_strongest": 22, "kinetic_energy_and_motion": "In 48%, Se 47%"}, {"frequency_cm-1": 133, "symmetry": "A1", "area_percent_of_strongest": 100, "kinetic_energy_and_motion": "Se 100%"}, {"frequency_cm-1": 169, "symmetry": "E", "area_percent_of_strongest": 7, "kinetic_energy_and_motion": "Se 45%, Cd 40%, In 15%; stretches Cd–Se"}, {"frequency_cm-1": 169, "symmetry": "B2", "area_percent_of_strongest": 4, "kinetic_energy_and_motion": "Se 77%, Cd 22%; stretches Cd–Se"}, {"frequency_cm-1": 182, "symmetry": "A1", "area_percent_of_strongest": 35, "kinetic_energy_and_motion": "Se 100%"}, {"frequency_cm-1": 195, "symmetry": "E", "area_percent_of_strongest": 7, "kinetic_energy_and_motion": "Se 57%, In 43%; stretches In–Se"}, {"frequency_cm-1": 197, "symmetry": "E", "area_percent_of_strongest": "<1", "kinetic_energy_and_motion": "Se 66%, In 31%; stretches In–Se"}, {"frequency_cm-1": 215, "symmetry": "B2", "area_percent_of_strongest": "<1", "kinetic_energy_and_motion": "In 61%, Se 38%; stretches In–Se"}, {"frequency_cm-1": 218, "symmetry": "B1", "area_percent_of_strongest": "<1", "kinetic_energy_and_motion": "Se 69%, In 31%; stretches In–Se"}], "optical_modes_by_where_symmetry_allows_them": {"Raman": "2A1 + 2B1", "Raman and infrared": "3B2 + 5E", "neither Raman nor infrared": "A2"}, "mean_electronic_permittivity": 6.8}, "structure": {"cell": {"a": 5.789, "c": 11.852}, "sites": [["Cd", "2a", 0, 0, 0], ["In", "4d", 0, 0.5, 0.25], ["Se", "8i", 0.2226, 0.2226, 0.3845]], "relaxed_in": "r²SCAN+rVV10", "starting_structure": "a calculated one from the Materials Project"}, "ground_state": {"method": "r²SCAN+rVV10", "program": "dft", "energy_above_hull_meV_per_atom": 0, "magnetic_order": "none"}, "notes_on_the_results": {"notes": ["In the vibration at 133 cm⁻¹, with the largest move of an atom taken as 0.1 Å, the first-order changes of length include +0.03 Å for In–Se (2.60 Å long) and +0.06 Å for Cd–Se (2.65 Å long).", "With a least direct gap of only 1.20 eV in r²SCAN+rVV10, the Raman strengths are rough, and in our test a gap of 1.2 eV gave ZnO the wrong strongest line. They grow fast as a gap narrows, so any error in the gap shows in them, and a laser of 2.33 eV that is near the real gap, or above it, gives other strengths, by resonance.", "Polar modes are given at their transverse frequencies, with only the Raman area that is scattered within about 15 cm⁻¹ of those. Their longitudinal and oblique waves scatter at other frequencies, up to 237 cm⁻¹, and are left out of the lines, the total and the shares."]}, "run_times": {"this_property": ["r²SCAN+rVV10 finite-difference Γ-point phonons with their ground state (7 atoms, 147 k-points): 88 s on 4 vCPUs (AMD EPYC 9R45).", "r²SCAN DFPT permittivity and Born charges with their ground state (7 atoms, 147 k-points, further k-points of its own for the field's response): 3.1 min on 4 vCPUs (Intel Xeon Platinum 8259CL).", "r²SCAN DFPT Raman tensors and χ⁽²⁾ with their ground state (7 atoms, 4×4×4 k-mesh, 8×8×8 k-mesh for the density and further k-points of its own for the field's response): 3.7 min on 16 vCPUs (AMD EPYC).", "Together these used 78 vCPU-minutes."]}}